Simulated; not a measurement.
{"formula": "Rb3CoF6", "space_group": "P-1", "property": "orbital make-up of the electronic states", "method": {"name": "r²SCAN+U (U = 2.3 eV on Co), with Löwdin's projections of the states", "program": "our DFT code", "known_error": "In our tests on eleven compounds of Cr to Ni, VASP's U, which acts on other orbitals than our DFT code's, gave the d states 1 to 9 points more of the valence edge, in one made the lowest empty state another band's, and moved the d states' centre up by up to 0.4 eV and the anion's p down by up to 0.6 in the five where those were compared, while another choice of orbitals often changes a share by 10 to 60% of itself."}, "notes": ["Our DFT code projects the states on free atoms' orbitals, made orthogonal by Löwdin's method, and our own script averages over energy, so counts and shares are approximate.", "A shell's centre is the mean energy of the middle 80% of its filled states, over all its element's atoms, and its marks are the means around their 10% and 90% points. Its count includes its share of the bonds, so a formally empty shell has one too.", "What a shell has below the lowest energy that is counted, as in the 2s bands of N, O and F, is left out, so its count can be short.", "Energies are from the valence-band top, and states are counted down to −12 eV, or −17 for Rb 4p. A shell may have gaps between its marks, so its centre is a mean and needn't be a level. Weight in a distant band can pull a mark far out, and the centre too.", "The U lowers the filled states of the shell that it acts on and raises the empty ones, so these figures depend on its size.", "The shares of the highest filled and the lowest empty state are means over any states that are degenerate with them. Those within 0.3 eV can differ, since a flatter band nearby can outweigh that state.", "The rest of the states lies in shells that aren't named, such as most elements' outer s, or in no orbital, as between the atoms. Most metals' empty p shells aren't projected on, so their neighbours' counts and shares take in part of that weight.", "These states are calculated without spin–orbit coupling, which would split Rb 4p.", "The remaining notes are on the crystal's structure and ground state.", "In our tests on five chlorides and bromides, the gap in r²SCAN with a U was up to 1.5 eV too narrow. We have tested no fluoride, whose gap may be several eV too narrow.", "r²SCAN+U can choose the wrong magnetic order, or give one to a crystal that really has none."], "caution": "The crystal's structure or ground state is in some doubt; see the notes after the results.", "structure": {"cell": {"a": 6.128, "b": 6.237, "c": 6.475, "alpha": 61.3, "beta": 62.27, "gamma": 61.78}, "sites": [["Rb", "1a", 0, 0, 0], ["Rb", "2i", 0.255, 0.2381, 0.2652], ["Co", "1h", 0.5, 0.5, 0.5], ["F", "2i", 0.2257, 0.3588, 0.6507], ["F", "2i", 0.2808, 0.7593, 0.6641], ["F", "2i", 0.3793, 0.7335, 0.2168]], "relaxed_in": "r²SCAN+U (U = 2.3 eV on Co)", "starting_structure": "a calculated one from the Open Quantum Materials Database"}, "values": {"filled_shells": {"Rb 4p": {"electrons_per_atom": 6.0, "centre_eV": -7.78, "lower_mark_eV": -8.0, "upper_mark_eV": -7.4}, "Co 3d": {"electrons_per_atom": 6.6, "centre_eV": -4.14, "lower_mark_eV": -6.0, "upper_mark_eV": -0.2}, "F 2p": {"electrons_per_atom": 5.8, "centre_eV": -1.76, "lower_mark_eV": -3.4, "upper_mark_eV": -0.8}}, "shares_within_0.3_eV_of_the_valence_band_top_percent": {"F 2p": 62, "Co 3d": 36, "the rest": 2}, "shares_within_0.3_eV_of_the_conduction_band_bottom_percent": {"Co 3d": 87, "F 2p": 12, "the rest": 1}, "shares_of_the_highest_filled_state_percent": {"Co 3d": 56, "F 2p": 43, "the rest": 1}, "shares_of_the_lowest_empty_state_percent": {"Co 3d": 85, "F 2p": 14, "the rest": 1}}, "ground_state": {"method": "r²SCAN+U", "program": "our DFT code", "energy_above_hull_meV_per_atom": 0, "magnetic_order": "antiferromagnetic", "kind_of_order_is_decided_in_this_method": false}, "notes_on_the_results": {"notes": ["The highest energy at which Rb 4p holds most of the states is −7.46 eV, and the next band begins 1.30 eV above that.", "The remaining notes are on the crystal's structure and ground state.", "The magnetic order is undecided, since the lowest states are too close to rank with confidence.", "The gap depends on the order: in r²SCAN+U and on the same k-points, another state, with a net moment of 4.0 μB per formula unit, has a gap that is 0.06 eV narrower.", "The electrons with a U may settle in several states, and this is the lowest that a search found in this cell."]}, "run_times": {"this_property": ["Our DFT code, r²SCAN+U single point with density of states (20 atoms, 75 k-points, 660-point k-mesh for the density of states, spin-polarised): 4.9 min on 16 vCPUs (Intel Xeon)."]}}